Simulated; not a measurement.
{"material": "amorphous Si₄O₅N₂", "defect": "H in place of N", "method": "These results are calculated by density functional theory, in the hybrid HSE06 unless a key names another functional. The film is modelled by 6 periodic cells, with no surface, which were chosen from 32 for a low energy, a wide gap and few dangling bonds. First learned NEP potentials quenched them from the melt at about 4 K/ps and a chosen density, with springs against gas molecules, and the learned PET-MAD-S 1.6 annealed those. r²SCAN then aged each by keeping whichever of over 100 local disturbances lowered it, and r²SCAN+rVV10 relaxed it to zero stress. Plain r²SCAN then relaxed its atoms once more. Each site is a random N atom of a cell. The film only relaxes about the defect, and isn't melted or annealed with it, so an impurity that was there during growth may be bonded otherwise. Our plane-wave PAW DFT code relaxed each charge at fixed volume and spin, first in r²SCAN (500 eV) from distorted starts and from the neighbouring charges' structures, and then in HSE06 (450 eV) from the best of those, at the k-point (¼, ¼, ¼), with Γ too for the band edges. Spin–orbit coupling and zero-point motion are left out. Charged cells have Kumagai and Oba's correction, and vertical levels that of Gake et al., both in our own code, with the film's dielectric constants from perturbation theory in r²SCAN, at Γ in one to three of its cells. A carrier that is trapped away from the defect gets a point charge of its own, even in a neutral cell. Where such a neutral has one pair and no spin, the defect's point charge is shifted by the dipole of the ions' moves. With a distant carrier the correction is rough, and can be off by more than the error stated below.", "known_error": "In our tests, mostly on vacancies, H and main-group guests in oxides and nitrides, a site's thermodynamic level in HSE06 moved by 0.05 eV in VASP at the same structures (root mean square), by 0.2 in a cell four times as large, and by 0.2 with 60% more starts, which moved a mean of six sites by 0.1. Most hardly moved, and a few by 1 eV or more. Those starts moved HSE06's vertical levels by 0.4 eV, and formation energies in both HSE06 and r²SCAN by 0.2, apart from two sites in Si₃N₄. Where we compared them, HSE06's gaps of such cells lay from about 1.5 eV under measured ones (SiO₂ and AlN) to about 1 over (Nb₂O₅), so whether a level near an edge is in a real film's gap isn't settled.", "check_against_measurements": "We found no measured level of an identified defect in an amorphous nitride. In HSE06, eleven vertical levels in amorphous oxides were 0.9 eV from measured absorption, photoemission and detrapping energies (root mean square), which misses our bar of 0.6, though an absorption also has the attraction that these leave out. The error in a change was 1.2 eV, against 2.1 for predicting none. HSE06's thermodynamic levels in two silicate glasses failed against redox potentials in melts: under 80% of pairs were in order, and changes were worse than predicting none. A melt compensates each charge and these cells don't, and the errors follow the defect's charge, by about 1 eV for each unit.", "warnings": ["Some of these results are doubtful; see the notes after them."], "definitions": "A level is the Fermi level at which two relaxed charges are equal in energy, whatever barrier lies between them. A vertical level keeps the atoms of its first charge, and has no attraction between electron and hole. Each method's edges are its own highest filled and lowest empty levels of the same cell with nothing added. They can be tail states, and they and the film's own traps can lie on the miscoordinated atoms that a fast quench leaves. U is the level at which a charge gains an electron less that at which it loses one. It is given only at sites where every carrier is on or beside the defect, so its mean needn't be the difference of the mean levels. A carrier counts as spread if under about half of it lies in a sphere of 15 atoms' volume. So small a cell can't hold a shallow, hydrogen-like state. A state with no unpaired electron is spin-restricted. Each method has its own state of each charge, which is the lowest that it found before any correction, except that one with a spread carrier has to be 0.7 eV lower to count, and one with a carrier trapped elsewhere 0.5 eV. Charges that weren't tried can be lower, as the film itself can trap further carriers. A bond is any contact within 0.45 Å of the covalent radii's sum that no third atom bridges at over 80°. But two cations, or two anions, that have two N or O neighbours in common count as bonded only if they share a filled orbital near the gap. Formation energies have the Fermi level at the method's own valence edge, and exchange atoms with H₂ molecules and N₂ molecules. They leave out what the glass itself gained, where undoing the defect shows a gain.", "charges_tried": ["+2", "+1", "0", "−1"], "sites": 6, "levels": [{"charges": "+2/+1", "above_valence_edge_in_hse06_ev": {"mean": 2.11, "standard_deviation": 0.62, "sites": 6}, "below_conduction_edge_in_hse06_ev": {"mean": 3.35, "standard_deviation": 0.39, "sites": 6}, "above_valence_edge_by_site_in_hse06_ev": [3.08, 1.8, 2.12, 2.04, 1.21, 2.39], "above_valence_edge_where_all_carriers_are_on_or_beside_the_defect_in_hse06_ev": {"mean": 1.91, "standard_deviation": 0.45, "sites": 5}, "above_valence_edge_in_r2scan_ev": {"mean": 1.36, "standard_deviation": 0.61, "sites": 6}, "notes_on_hse06": ["At 4 of the 6 sites the spin changes on the atoms beside the H, and hardly on the H itself.", "At 1 of the 6 sites a carrier lies mainly on the film's atoms beyond the defect's first neighbours at charge +1, in a trap that the film has anyway or that the defect made."]}, {"charges": "+1/0", "above_valence_edge_in_hse06_ev": {"mean": 1.56, "standard_deviation": 1.04, "sites": 6}, "below_conduction_edge_in_hse06_ev": {"mean": 3.9, "standard_deviation": 1.0, "sites": 6}, "above_valence_edge_by_site_in_hse06_ev": [2.07, 0.76, 2.21, 3.06, 0.51, 0.72], "above_valence_edge_where_all_carriers_are_on_or_beside_the_defect_in_hse06_ev": {"mean": 1.45, "standard_deviation": 1.12, "sites": 5}, "above_valence_edge_in_r2scan_ev": {"mean": 0.96, "standard_deviation": 1.04, "sites": 6}, "notes_on_hse06": ["At 4 of the 6 sites the spin changes on the atoms beside the H, and hardly on the H itself.", "At 1 of the 6 sites a carrier lies mainly on the film's atoms beyond the defect's first neighbours at charge +1 and 0, in a trap that the film has anyway or that the defect made."]}, {"charges": "0/−1", "above_valence_edge_in_hse06_ev": {"mean": 4.44, "standard_deviation": 0.53, "sites": 6}, "below_conduction_edge_in_hse06_ev": {"mean": 1.01, "standard_deviation": 0.44, "sites": 6}, "above_valence_edge_by_site_in_hse06_ev": [4.92, 5.1, 3.66, 4.16, 4.2, 4.59], "above_valence_edge_where_all_carriers_are_on_or_beside_the_defect_in_hse06_ev": {"mean": 4.2, "sites": 1}, "above_valence_edge_in_r2scan_ev": {"mean": 3.6, "standard_deviation": 0.6, "sites": 6}, "notes_on_hse06": ["At 4 of the 6 sites a carrier lies mainly on the film's atoms beyond the defect's first neighbours at charge −1, in a trap that the film has anyway or that the defect made.", "At 1 of the 6 sites a carrier lies mainly on the film's atoms beyond the defect's first neighbours at charge 0 and −1, in a trap that the film has anyway or that the defect made.", "At 1 of the 6 sites the spin changes on the atoms beside the H, and hardly on the H itself."]}, {"charges": "+2/0", "above_valence_edge_in_hse06_ev": {"mean": 1.83, "standard_deviation": 0.71, "sites": 6}, "below_conduction_edge_in_hse06_ev": {"mean": 3.62, "standard_deviation": 0.59, "sites": 6}, "above_valence_edge_by_site_in_hse06_ev": [2.58, 1.28, 2.17, 2.55, 0.86, 1.56], "above_valence_edge_where_all_carriers_are_on_or_beside_the_defect_in_hse06_ev": {"mean": 1.68, "standard_deviation": 0.68, "sites": 5}, "above_valence_edge_in_r2scan_ev": {"mean": 1.16, "standard_deviation": 0.7, "sites": 6}, "notes_on_hse06": ["At 1 of the 6 sites a carrier lies mainly on the film's atoms beyond the defect's first neighbours at charge 0, in a trap that the film has anyway or that the defect made."]}], "vertical_levels": [{"from_charge": "+2", "to_charge": "+1", "above_valence_edge_in_hse06_ev": {"mean": 3.89, "standard_deviation": 0.92, "sites": 4}, "below_conduction_edge_in_hse06_ev": {"mean": 1.53, "standard_deviation": 0.76, "sites": 4}, "above_valence_edge_by_site_in_hse06_ev": [null, 4.52, null, 4.55, 2.58, 3.93], "notes_on_hse06": ["At 2 of the 6 sites there is no value, as a carrier lay away from the defect, the orbital nearest the gap wasn't the defect's, the changed state wasn't found on it, or a calculation failed. Any mean leaves such sites out."]}, {"from_charge": "+1", "to_charge": "+2", "above_valence_edge_in_hse06_ev": {"mean": -0.45, "standard_deviation": 0.36, "sites": 5}, "below_conduction_edge_in_hse06_ev": {"mean": 5.81, "standard_deviation": 0.42, "sites": 5}, "above_valence_edge_by_site_in_hse06_ev": [null, -0.84, -0.41, 0.11, -0.45, -0.66], "notes_on_hse06": ["At 1 of the 6 sites there is no value, as a carrier lay away from the defect, the orbital nearest the gap wasn't the defect's, the changed state wasn't found on it, or a calculation failed. Any mean leaves such sites out.", "At 4 of the 6 sites it lies within the valence band."]}, {"from_charge": "+1", "to_charge": "0", "above_valence_edge_in_hse06_ev": {"mean": 4.1, "standard_deviation": 0.64, "sites": 5}, "below_conduction_edge_in_hse06_ev": {"mean": 1.26, "standard_deviation": 0.8, "sites": 5}, "above_valence_edge_by_site_in_hse06_ev": [null, 4.43, 4.42, 4.66, 3.93, 3.05], "notes_on_hse06": ["At 1 of the 6 sites there is no value, as a carrier lay away from the defect, the orbital nearest the gap wasn't the defect's, the changed state wasn't found on it, or a calculation failed. Any mean leaves such sites out."]}, {"from_charge": "−1", "to_charge": "0", "above_valence_edge_in_hse06_ev": {"mean": 0.82, "sites": 1}, "below_conduction_edge_in_hse06_ev": {"mean": 4.26, "sites": 1}, "above_valence_edge_by_site_in_hse06_ev": [null, null, null, null, 0.82, null], "notes_on_hse06": ["At 5 of the 6 sites there is no value, as a carrier lay away from the defect, the orbital nearest the gap wasn't the defect's, the changed state wasn't found on it, or a calculation failed. Any mean leaves such sites out."]}], "u_by_charge_in_hse06_ev": {"+1": {"mean": -0.46, "standard_deviation": 1.04, "sites": 5}, "0": {"mean": 3.69, "sites": 1}}, "states_in_hse06": [{"charge": "+2", "sites_where_it_is_the_lowest_of_the_charges_tried_somewhere_in_the_gap": 6, "sites_by_unpaired_electrons": {"0": 6}, "bonds_of_the_added_H": {"Si": {"mean_number": 1.5, "mean_length_angstrom": 1.62}}, "formation_energy_in_hse06_ev": {"mean": -0.38, "standard_deviation": 2.21, "sites": 6}, "formation_energy_in_r2scan_ev": {"mean": 1.13, "standard_deviation": 2.24, "sites": 6}}, {"charge": "+1", "sites_by_where_its_carriers_lie": {"on or beside the defect": 5, "some trapped elsewhere in the film": 1}, "sites_where_it_is_the_lowest_of_the_charges_tried_somewhere_in_the_gap": 2, "sites_by_unpaired_electrons": {"1": 6}, "sites_by_element_with_most_spin": {"Si": 6}, "the_guests_spin_and_bonds_are_of": "the 5 of these sites with no carrier elsewhere", "spin_on_the_added_H_where_the_state_has_unpaired_electrons": {"mean": 0.08, "standard_deviation": 0.07, "sites": 5}, "bonds_of_the_added_H": {"Si": {"mean_number": 1.0, "mean_length_angstrom": 1.46}}, "formation_energy_in_hse06_ev": {"mean": 1.72, "standard_deviation": 1.69, "sites": 6}, "formation_energy_in_r2scan_ev": {"mean": 2.48, "standard_deviation": 1.74, "sites": 6}}, {"charge": "0", "sites_by_where_its_carriers_lie": {"on or beside the defect": 5, "some trapped elsewhere in the film": 1}, "sites_where_it_is_the_lowest_of_the_charges_tried_somewhere_in_the_gap": 6, "sites_by_unpaired_electrons": {"0": 6}, "the_guests_spin_and_bonds_are_of": "the 5 of these sites with no carrier elsewhere", "bonds_of_the_added_H": {"Si": {"mean_number": 1.0, "mean_length_angstrom": 1.46}}, "formation_energy_in_hse06_ev": {"mean": 3.28, "standard_deviation": 1.22, "sites": 6}, "formation_energy_in_r2scan_ev": {"mean": 3.44, "standard_deviation": 1.25, "sites": 6}}, {"charge": "−1", "sites_by_where_its_carriers_lie": {"some trapped elsewhere in the film": 5, "on or beside the defect": 1}, "sites_where_it_is_the_lowest_of_the_charges_tried_somewhere_in_the_gap": 6, "sites_by_unpaired_electrons": {"1": 6}, "sites_by_element_with_most_spin": {"Si": 6}, "the_guests_spin_and_bonds_are_of": "the 1 of these sites with no carrier elsewhere", "spin_on_the_added_H_where_the_state_has_unpaired_electrons": {"mean": 0.1, "sites": 1}, "bonds_of_the_added_H": {"Si": {"mean_number": 1.0, "mean_length_angstrom": 1.49}}, "formation_energy_in_hse06_ev": {"mean": 7.72, "standard_deviation": 0.84, "sites": 6}, "formation_energy_in_r2scan_ev": {"mean": 7.04, "standard_deviation": 0.86, "sites": 6}}], "film": {"cells": 6, "atoms_in_a_cell": {"N": 20, "O": 50, "Si": 40}, "atoms_of_all_its_cells_by_number_of_bonds_in_r2scan": {"N": {"2": 3, "3": 117}, "O": {"2": 298, "3": 2}, "Si": {"3": 1, "4": 239}}, "density_in_r2scan_rvv10_g_per_cm3": 2.5, "static_dielectric_constant_in_r2scan": 4.69, "electronic_dielectric_constant_in_r2scan": 2.55, "gap_in_hse06_ev": 5.45, "gap_in_r2scan_ev": 4.48, "cells_found_to_trap_one_hole_stably_with_nothing_added_in_hse06": "6 of 6", "level_of_that_hole_above_valence_edge_in_hse06_ev": {"mean": 0.21, "standard_deviation": 0.18, "sites": 6}, "cells_found_to_trap_one_electron_stably_with_nothing_added_in_hse06": "6 of 6", "level_of_that_electron_above_valence_edge_in_hse06_ev": {"mean": 4.62, "standard_deviation": 0.86, "sites": 6}}, "notes_on_the_results": {"warnings": ["HSE06 often shares a hole between two O in silica, as at five of our six sites of Al there, where spin resonance finds it on one.", "In Si₃N₄, in both HSE06 and r²SCAN, a longer search lowered a few sites of defects in place of N by 2 eV or more, as the network rebonded about them, so these formation energies are the least settled."]}, "run_times": ["a batch of r²SCAN relaxations in our DFT code, 138 runs (110 atoms): 12 to 797 s each on 16 vCPUs (AMD EPYC).", "a batch of r²SCAN single points in our DFT code, 6 runs (110 atoms): 8 to 16 s each on 16 vCPUs (AMD EPYC).", "a batch of HSE06 relaxations in our DFT code, 40 runs (2 to 110 atoms): 13 to 596 s each on 16 vCPUs (AMD EPYC).", "a batch of HSE06 single points in our DFT code, 11 runs (110 atoms): 26 to 439 s each on 16 vCPUs (AMD EPYC)."]}